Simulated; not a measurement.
{"formula": "V5Fe6Sn", "space_group": "Immm", "property": "electric field gradients and quadrupole couplings", "method": {"name": "r²SCAN", "program": "dft", "known_error": "In our tests on 74 crystals, none a known magnet or with a U, 83 quadrupole couplings lay typically 10% from the measured ones, but small ones can be far off, and in four salts with nearly degenerate d orbitals Fe's Mössbauer splittings were mostly 1.6 to 3 times too large."}, "notes": ["The gradients are for atoms at rest. Vzz is the tensor's principal value of largest size. A coupling is the size of eQVzz/h, for the isotope's tabulated quadrupole moment Q (Stone, IAEA, INDC(NDS)-0833, 2021). A site's number counts its element's sites in the structure's order.", "Spin–orbit coupling is left out, which can move the gradients at and beside Sn. In our tests it moved some heavy elements' by next to nothing, and Bi's in Bi₂Se₃ by over half.", "The gradients are those of the magnetic state, whose order, uneven filling of the orbitals or slight distortion can give a site a gradient or an asymmetry that the structure's symmetry forbids. Where it makes a site's atoms differ, the largest is given. An NQR line leaves out the hyperfine field of that order, which would split it.", "The remaining notes are on the crystal's structure and ground state.", "r²SCAN puts the magnetic metals Cr, Fe and Co too low in energy beside many of their compounds, so one that has been made can seem unstable, most of all where that element is among its competing phases.", "r²SCAN can give a metal moments that are too large, or that the real one lacks, and can choose the wrong order."], "caution": "Some of these results are doubtful; see the notes after them.", "values": {"sites": {"V1": {"Vzz_1e21_V_per_m2": 3.65, "asymmetry": 0.71, "Vzz_axis": "along b", "isotope": "51V", "quadrupole_coupling_size_MHz": 4.59, "highest_NQR_line_MHz": 0.931}, "V2": {"Vzz_1e21_V_per_m2": 1.63, "asymmetry": 0.96, "Vzz_axis": "along a", "isotope": "51V", "quadrupole_coupling_size_MHz": 2.05, "highest_NQR_line_MHz": 0.395}, "V3": {"Vzz_1e21_V_per_m2": -0.18, "asymmetry": 0.28, "Vzz_axis": "along a", "isotope": "51V", "quadrupole_coupling_size_MHz": 0.221, "highest_NQR_line_MHz": 0.047}, "Fe1": {"Vzz_1e21_V_per_m2": 1.07, "asymmetry": 0.43}, "Fe2": {"Vzz_1e21_V_per_m2": -0.76, "asymmetry": 0.06}, "Sn": {"Vzz_1e21_V_per_m2": -2.27, "asymmetry": 0.0}}}, "structure": {"cell": {"a": 4.206, "b": 5.986, "c": 12.569}, "sites": [["V", "2a", 0, 0, 0], ["V", "4i", 0, 0, 0.334], ["V", "4j", 0.5, 0, 0.1679], ["Fe", "4h", 0, 0.2752, 0.5], ["Fe", "8l", 0, 0.2371, 0.1748], ["Sn", "2d", 0.5, 0, 0.5]], "relaxed_in": "r²SCAN", "starting_structure": "a calculated one from the Alexandria database"}, "ground_state": {"method": "r²SCAN", "program": "dft", "energy_above_hull_meV_per_atom": 118, "magnetic_order": "ferrimagnetic"}, "notes_on_the_results": {"notes": ["At V3, a coarser mesh of k-points changes the gradient by 8%.", "By Löwdin's projections, V1's d orbitals hold 3.97 electrons, and dxy + dx²−y² − (dxz + dyz)/2 − dz² is +0.07, with z along the axis of Vzz; V2's d orbitals hold 3.96 electrons, and dxy + dx²−y² − (dxz + dyz)/2 − dz² is +0.05, with z along the axis of Vzz; V3's d orbitals hold 3.92 electrons, and dxy + dx²−y² − (dxz + dyz)/2 − dz² is −0.02, with z along the axis of Vzz. These counts move charge from anions to cations, so they compare only between sites with like neighbours, and to about 0.03 electron. A positive imbalance makes Vzz more positive, but uneven p orbitals, which aren't counted, often outweigh it.", "At Fe1, Fe2 and Sn, a coarser mesh of k-points may change the gradient by up to a quarter, or by 0.04 × 10²¹ V/m² where it is small.", "Where the asymmetry is near 1, Vzz's sign and axis say little."]}, "run_times": {"this_property": ["r²SCAN single point with electric field gradients, 2 runs (12 atoms, spin-polarised): 41 s (540 k-points) and 61 s (1,125 k-points) on 16 vCPUs.", "r²SCAN single point (12 atoms, 540 k-points, spin-polarised): 44 s on 16 vCPUs (AMD EPYC).", "Together these used 39 vCPU-minutes."]}}